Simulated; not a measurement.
{"formula": "Y2Mg17", "space_group": "R-3m", "property": "relaxed structure and formation energy", "method": {"name": "r²SCAN", "program": "dft", "known_error": "On alloys and other crystals with few anions or none in our tests, it missed measured formation enthalpies by 0.05 eV per atom and volumes by 1.5% on average. Its competing phases and elements may have used any of our builds. Put on one zero, their energies agreed within 0.13 meV per atom in nine of ten, but about one magnetic run in fifty ended in another state."}, "notes": ["A learned potential took the relaxation's first steps, and DFT finished it. No distortion of lower symmetry was looked for, except any that an order of spins or orbitals brings, so the crystal may be unstable against one.", "The hull is built from a list of measured and predicted phases of these elements, in the same method. Most of those were relaxed by a learned potential and then loosely by DFT, which in a few left the potential's cell as it was.", "In our tests the cohesive energies of 22 transition metals missed by 0.4 eV per atom on average, and a compound carries its elements' errors in proportion.", "The states at the Fermi level are averaged over about 0.1 eV.", "A label such as Mg1 counts that element's sites, in the structure's order.", "The formation energy is relative to hcp Y (ferromagnetic in r²SCAN, unlike the real metal; the moments lower that metal by about 40 meV per Y atom) and hcp Mg."], "structure": {"cell": {"a": 10.183, "c": 15.167}, "sites": [["Y", "6c", 0, 0, 0.3295], ["Mg", "6c", 0, 0, 0.0992], ["Mg", "9d", 0.5, 0, 0.5], ["Mg", "18f", 0.3044, 0, 0], ["Mg", "18h", 0.1628, 0.8372, 0.4855]], "relaxed_in": "r²SCAN", "before_relaxation": {"source": "a calculated one from the Alexandria database", "space_group": "R-3m", "cell": {"a": 10.212, "c": 15.22}, "sites": [["Y", "6c", 0, 0, 0.3285], ["Mg", "6c", 0, 0, 0.0994], ["Mg", "9d", 0.5, 0, 0.5], ["Mg", "18f", 0.3038, 0, 0], ["Mg", "18h", 0.1622, 0.8378, 0.4844]]}}, "values": {"formation_energy_eV_per_atom": -0.03, "energy_above_hull_meV_per_atom": 14, "cohesive_energy_eV_per_atom": 1.99, "band_gap_eV": 0.0, "states_at_fermi_level_per_eV_per_atom": 0.39, "unenhanced_sommerfeld_coefficient_mJ_per_K2_per_mol_of_atoms": 0.92, "density_g_per_cm3": 2.16, "volume_Å3_per_atom": 23.9, "magnetic_order": "none", "dimensions_of_bonding": 3, "is_polar": false, "nearest_neighbours_Å": {"Mg–Mg": 2.9, "Y–Mg": 3.49}, "neighbours": {"Y": "19 Mg at 3.49 to 4.01 Å", "Mg1": "13 Mg at 3.01 to 3.45 Å and 1 Y at 3.49 Å", "Mg2": "10 Mg (8 at 2.98 and 2 at 3.11 Å) and 2 Y at 3.84 Å [icosahedron]", "Mg3": "10 Mg at 2.98 to 3.45 Å and 2 Y at 3.55 Å", "Mg4": "9 Mg at 2.90 to 3.25 Å and 3 Y (1 at 3.72, 1 at 3.76 and 1 at 4.01 Å) [distorted icosahedron]"}, "lowest_mixture_of_other_formulas": [{"formula": "Mg", "share_of_atoms": 0.526}, {"formula": "Y2Mg7", "space_group": "Cmcm", "share_of_atoms": 0.474, "formation_energy_eV_per_atom": -0.092, "structure_is_by_analogy": true}], "energy_above_that_mixture_meV_per_atom": 14}, "notes_on_the_results": {"notes": ["Another structure of this formula, one built by analogy with a form of Ce₂Mg₁₇, in space group P6_3/mmc, is level with the crystal, and has nearly the same volume.", "The relaxed crystal is itself among the listed phases, one built by analogy with a form of Y₂Zn₁₇.", "No lower state came from starting with parallel or opposed spins."]}, "run_times": {"relaxation_and_ground_state": ["The learned potential PET-MAD, first guess at the structure, which DFT may not use (19 atoms): 10 s on 4 vCPUs (Intel Xeon).", "r²SCAN single point, 4 runs (19 atoms): from 10 s (80 k-points, light settings) to 17 s (128 k-points, light settings) on 4 vCPUs (AMD EPYC), summing to 54 s.", "r²SCAN single point, 7 runs: from 8 s (19 atoms, 80 k-points, spin-polarised, light settings) to 31 s (38 atoms, 64 k-points, spin-polarised, light settings) on 16 vCPUs (AMD EPYC), summing to 1.7 min.", "r²SCAN relaxation (19 atoms, 108 k-points, 4 steps): 10 s on 16 vCPUs (AMD EPYC).", "r²SCAN single point with band energies (19 atoms, 108 k-points, bands at 101 k-points): 17 s on 16 vCPUs (AMD EPYC).", "Together these used 38 vCPU-minutes."]}}